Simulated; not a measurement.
{"formula": "Rb3SmHo2Te6", "space_group": "C2/m", "property": "relaxed structure and formation energy", "method": {"name": "r²SCAN+rVV10", "program": "our DFT code"}, "notes": ["A learned potential took the relaxation's first steps, and DFT finished it. No distortion of lower symmetry was looked for, except any that an order of spins or orbitals brings, so the crystal may be unstable against one.", "The hull is built from a list of measured and predicted phases of these elements, in the same method. Most of those were relaxed by a learned potential and then loosely by DFT, which in a few left the potential's cell as it was.", "A label such as Rb1 counts that element's sites, in the structure's order.", "The formation energy is relative to bcc Rb, rhombohedral Sm, hcp Ho (taken without spin, though weak 5d moments would lower that metal by about 20 meV per atom in r²SCAN with 4f frozen) and trigonal Te.", "Our list of phases has no other structure of this formula, so none was compared.", "Sm and Ho are calculated as trivalent, with their 4f electrons held in the core, so those moments and levels are left out. Their PAW files are pslibrary's, regenerated with an added f projector that was set by agreement with VASP.", "Holding 4f in the core leaves false steps in formation energy from one lanthanide to the next. The energy above the hull mostly cancels these steps. A frozen 4f shell overstates the lanthanides' contraction. In our r²SCAN tests against measured cells, insulators' volumes were typically 2% too large with Pr or Nd and 1 to 2% too small with Dy to Tm, against 0.5% too large with Y, La or Lu. Sm's empty 4f level may really lie below the conduction band, and narrow the gap.", "The gap in r²SCAN+rVV10 is typically 20 to 30% too narrow, by our tests."], "values": {"formation_energy_eV_per_atom": -1.649, "energy_above_hull_meV_per_atom": 1, "band_gap_eV": 1.57, "gap_is_direct": false, "least_direct_gap_eV": 2.18, "density_g_per_cm3": 5.64, "volume_Å3_per_atom": 36.84, "magnetic_order_without_4f_moments": "none", "dimensions_of_bonding": 3, "is_polar": false, "nearest_neighbours_Å": {"Ho–Te": 3.08, "Sm–Te": 3.14, "Rb–Te": 3.58}, "neighbours": {"Rb1": "6 Te (2 at 3.58 and 4 at 3.62 Å) [RbTe₆ octahedron, angles 76 to 104°]", "Rb2": "6 Te (2 at 3.59, 2 at 3.61 and 2 at 3.63 Å) [RbTe₆ octahedron, angles 76 to 104°]", "Sm": "6 Te at 3.14 Å [SmTe₆ octahedron, angles 87 to 93°]", "Ho": "6 Te (2 at 3.08 and 4 at 3.09 Å) [HoTe₆ octahedron, angles 86 to 92°]", "Te1": "2 Ho at 3.09 Å, 1 Sm at 3.14 Å and 3 Rb (1 at 3.58 and 2 at 3.61 Å)", "Te2": "2 Ho at 3.08 and 3.09 Å, 1 Sm at 3.14 Å and 3 Rb (1 at 3.59, 1 at 3.62 and 1 at 3.63 Å)"}, "lowest_mixture_of_other_formulas": [{"formula": "RbHoTe2", "space_group": "R-3m", "share_of_atoms": 0.667, "formation_energy_eV_per_atom": -1.641, "structure_is_by_analogy": true}, {"formula": "RbSmTe2", "space_group": "R-3m", "share_of_atoms": 0.333, "formation_energy_eV_per_atom": -1.669, "structure_is_from": "the Materials Project"}], "energy_above_that_mixture_meV_per_atom": 1}, "structure": {"cell": {"a": 7.779, "b": 13.474, "c": 8.825, "beta": 107.09}, "sites": [["Rb", "2a", 0, 0, 0], ["Rb", "4g", 0, 0.3353, 0], ["Sm", "2d", 0, 0.5, 0.5], ["Ho", "4h", 0, 0.1669, 0.5], ["Te", "4i", 0.2281, 0, 0.7017], ["Te", "8j", 0.2371, 0.3305, 0.7026]], "relaxed_in": "r²SCAN+rVV10", "before_relaxation": {"source": "a calculated one from the Alexandria database", "space_group": "C2/m", "cell": {"a": 7.867, "b": 13.626, "c": 8.949, "beta": 107.05}, "sites": [["Rb", "2a", 0, 0, 0], ["Rb", "4g", 0, 0.335, 0], ["Sm", "2d", 0, 0.5, 0.5], ["Ho", "4h", 0, 0.1669, 0.5], ["Te", "4i", 0.2275, 0, 0.6995], ["Te", "8j", 0.2362, 0.3305, 0.7001]]}}, "notes_on_the_results": {"notes": ["Through its 6 Te, Sm shares edges with 6 Ho. Through its 6 Te, Ho shares edges with 3 Sm and 3 Ho. That count leaves out Rb.", "No moments survive from a start with parallel spins.", "The band gap is indirect, from Γ to the zone-boundary point k = (0, 1, 0). The least direct gap lies at a point near k = (0, 0.87, 0). The calculation leaves out spin–orbit coupling, which may narrow its gap. In our tests on 257 tellurides, it took 0.2 eV off the gap in the median, and up to 0.6. Here k is in the reciprocal axes of the conventional cell.", "A further run with spin–orbit coupling gave no result, since in it the electrons did not reach self-consistency."], "on_the_method": {"known_error": "On compounds with a large volume per atom in our tests, it missed measured formation enthalpies by 0.06 eV per atom and volumes by 1.7% on average. Its competing phases and elements may have used any of our builds. Put on one zero, their energies agreed within 0.13 meV per atom in nine of ten, but about one magnetic run in fifty ended in another state."}}, "run_times": {"relaxation_and_ground_state": ["The learned potential PET-OMat, first guess at the structure, which DFT may not use (12 atoms): 7 s on 4 vCPUs (AMD EPYC).", "Our DFT code, r²SCAN+rVV10 single point (12 atoms, 3×3×3 k-mesh, spin-polarised): 25 s on 4 vCPUs (Intel Xeon).", "Our DFT code, r²SCAN+rVV10 relaxation, 2 runs (12 atoms): 10 s (3×3×3 k-mesh, 5 steps) and 18 s (100 k-points, 2 steps) on 16 vCPUs (Intel Xeon).", "Our DFT code, r²SCAN+rVV10 single point with band energies, 3 runs (12 atoms, 3×3×3 k-mesh): from 11 s (bands at 53 k-points) to 19 s (bands at 77 k-points) on 16 vCPUs (Intel Xeon), summing to 46 s."]}}